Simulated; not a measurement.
{"formula": "C20H12FeN8Pt", "space_group": "P-1", "property": "Mössbauer parameters", "of": {"nucleus": "57Fe"}, "method": {"name": "r²SCAN+rVV10", "program": "dft", "known_error": "In our tests its isomer shifts missed 37 measured ones by 0.07 mm/s on average, and its splittings were typically a quarter off, but far more in FeSi, FeP and FeSe and where d orbitals are nearly degenerate."}, "notes": ["The parameters are for atoms at rest. Velocities are for the γ ray of 14.41 keV. The splitting has the sign of eQVzz, for the excited level's tabulated quadrupole moment Q of +160 mb (Stone, IAEA, INDC(NDS)-0833, 2021).", "The isomer shift is against α-iron, at room temperature, from the density at the nucleus by a straight line that is fitted to the measured shifts of 37 sites.", "Spin–orbit coupling is left out, which can move the gradients at and beside Pt. In our tests it moved some heavy elements' by next to nothing, and Bi's in Bi₂Se₃ by over half.", "The remaining notes are on the crystal's structure and ground state.", "The gap in r²SCAN+rVV10 is typically 20 to 30% too narrow, by our tests."], "values": {"sites": {"Fe": {"isomer_shift_mm_per_s": 0.24, "quadrupole_splitting_mm_per_s": -0.39, "Vzz_1e21_V_per_m2": -2.31, "asymmetry": 0.23, "Vzz_axis": "at 32° to its shortest bond (to N)"}}}, "structure": {"cell": {"a": 7.058, "b": 7.068, "c": 9.916, "alpha": 72.4, "beta": 74.95, "gamma": 89.86}, "sites": [["Fe", "1a", 0, 0, 0], ["Pt", "1e", 0.5, 0.5, 0], ["C", "2i", 0.0571, 0.2393, 0.4907], ["C", "2i", 0.0802, 0.6138, 0.7109], ["C", "2i", 0.0805, 0.3221, 0.3391], ["C", "2i", 0.1308, 0.7806, 0.4091], ["C", "2i", 0.1407, 0.8612, 0.2589], ["C", "2i", 0.213, 0.1738, 0.5536], ["C", "2i", 0.2677, 0.6332, 0.6109], ["C", "2i", 0.295, 0.7168, 0.4618], ["C", "2i", 0.3057, 0.6997, 0.9762], ["C", "2i", 0.3188, 0.3063, 0.9777], ["N", "2i", 0.0161, 0.0916, 0.7896], ["N", "2i", 0.188, 0.8145, 0.9733], ["N", "2i", 0.1968, 0.1073, 0.6946], ["N", "2i", 0.2033, 0.1929, 0.974], ["H", "2i", 0.0635, 0.5477, 0.8275], ["H", "2i", 0.2254, 0.3368, 0.2626], ["H", "2i", 0.2803, 0.8841, 0.176], ["H", "2i", 0.3602, 0.178, 0.4828], ["H", "2i", 0.3908, 0.5798, 0.6544], ["H", "2i", 0.439, 0.7348, 0.3838]], "relaxed_in": "r²SCAN+rVV10", "starting_structure": "a measured one from the Crystallography Open Database"}, "ground_state": {"method": "r²SCAN+rVV10", "program": "dft", "energy_above_hull_meV_per_atom": 250, "magnetic_order": "none"}, "notes_on_the_results": {"notes": ["By Löwdin's projections, Fe's d orbitals hold 6.58 electrons, and dxy + dx²−y² − (dxz + dyz)/2 − dz² is −0.06, with z along the axis of Vzz. These counts move charge from anions to cations, so they compare only between sites with like neighbours, and to about 0.03 electron. A positive imbalance makes Vzz more positive, but uneven p orbitals, which aren't counted, often outweigh it."]}, "run_times": {"this_property": ["r²SCAN+rVV10 single point with electric field gradients (42 atoms, 120 k-points): 32 s on 16 vCPUs (AMD EPYC).", "r²SCAN+rVV10 single point (42 atoms, 120 k-points): 45 s on 16 vCPUs (AMD EPYC).", "Together these used 21 vCPU-minutes."]}}